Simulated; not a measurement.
{"material": "Os(0001) on ReB₂(11−20) (rhenium diboride structure)", "family": "metal films on borides", "design": {"metal": "Os(0001)", "substrate": "ReB2(11-20)"}, "interface": "Os(0001) on ReB₂(11−20) (rhenium diboride structure)", "metal_structure": "hcp", "model": "A clean film on a clean face, at 0 K. It is strained to a common cell with at least six of its atoms to a layer, and never to a smaller one or a multiple of that, even where the two lattices match, so it usually meets the face at many different sites. The work of adhesion is the work to part them, or twice the metal's surface energy if that is less. The contact angle follows from it by the Young–Dupré equation.", "method": "r²SCAN+rVV10 with PAW at 450 eV, in the DFT code. The learned potential PET-MAD searched for the face's reconstruction and the film's placing, and DFT relaxed the lowest that it found, with the ceramic's lower half held and the film's outer layers rigid. There is no dipole correction. Each material's crystal and surface energy, and an insulator's band edges, were calculated once beforehand, and aren't among this design's timed runs.", "check_against_measurements": {"summary": "The work of adhesion was compared with published wetting, mostly read at second hand (Samsonov 1973, Passerone 2006 and 2007, and others). Nearly all is of liquid drops, whose works were divided by 0.78, the median ratio of the liquids' measured tensions to the calculated surface energies. On 18 pairs, changes were 1.21 J/m² off, against 1.36 for predicting none. All 18 were calculated to wet fully, though 13 were measured at over 90°, perhaps on oxidised faces. Each value is then twice the metal's surface energy, whatever the substrate. With one disputed pair, Cu on TiB₂, the method is no better than predicting no change. The height is unchecked. Those pairs are all on TiB₂, ZrB₂ and HfB₂, so the other borides are unchecked, as are films of Sb, Bi and compounds.", "properties": {"work of adhesion": {"bar": "missed, with an error in a change of 1.21 J/m² where at most 0.45 was allowed, and 55% of signs right where 80% were needed", "least_change_taken_as_resolved": "1.3 J/m²"}}}, "known_limit": "The work to part is the strained film's, while the metal's surface energy is the unstrained one. The contact angle, the cap on the work of adhesion and any interface energy therefore mix the two, and may be biased where the strain changes the film's area by over 5%, as it does in this cell. The size of that bias wasn't calculated.", "work_of_adhesion_J_per_m2": 5.53, "work_to_part_J_per_m2": 5.53, "work_to_part_before_sides_relax_J_per_m2": 6.2, "work_to_part_by_PET_MAD_J_per_m2": 4.57, "contact_angle_degrees": 59, "metal_surface_energy_J_per_m2": 3.64, "ceramic_surface_energy_mean_of_both_faces_J_per_m2": 4.25, "first_layer_above_highest_ceramic_atom_angstrom": 1.86, "first_layer_to_nearest_ceramic_atom": {"Os–Re": {"least_angstrom": 2.46, "mean_angstrom": 2.72}, "Os–B": {"least_angstrom": 2.12, "mean_angstrom": 2.35}}, "in_the_top_angstrom_of_a_cell_of_the_bare_face": "4 B and 2 Re", "area_angstrom2": 74.8, "film_principal_strains": [0.0546, -0.0007], "angle_as_laid_between_film_shortest_in_plane_bond_and_face_shortest_repeat_degrees": 13.9, "k_mesh": [4, 3, 1], "crystals": ["ReB₂ is indexed in P63/mmc, with a = 2.897 Å, c = 7.457 Å, as DFT relaxed it. It started from the Crystallography Open Database's entry 2310090, which PET-MAD relaxed first."], "structure_relaxed_by_PET_MAD": {"cell_angstrom": [[0.0, 7.457, 0.0], [-10.036, 0.0, 0.0], [0.0, 0.0, 26.599]], "elements": ["Re", "Re", "B", "B", "B", "B", "Re", "Re", "B", "B", "B", "B", "Re", "Re", "B", "B", "B", "B", "Re", "Re", "B", "B", "B", "B", "Re", "Re", "Re", "Re", "B", "B", "B", "B", "B", "B", "B", "B", "Re", "Re", "Re", "Re", "B", "B", "B", "B", "B", "B", "B", "B", "Re", "Re", "Re", "Re", "B", "B", "B", "B", "B", "B", "B", "B", "Re", "Re", "B", "B", "B", "B", "Re", "Re", "B", "B", "B", "B", "Os", "Os", "Os", "Os", "Os", "Os", "Os", "Os", "Os", "Os", "Os", "Os", "Os", "Os", "Os", "Os", "Os", "Os", "Os", "Os", "Os", "Os", "Os", "Os", "Os", "Os", "Os", "Os", "Os", "Os", "Os", "Os", "Os", "Os", "Os", "Os", "Os", "Os", "Os", "Os", "Os", "Os", "Os", "Os"], "positions_angstrom": [[-4.295, 1.864, 5.593], [-9.313, 1.864, 5.593], [-4.233, 4.031, 5.5], [-9.252, 4.031, 5.5], [-4.234, 7.153, 5.502], [-9.252, 7.153, 5.502], [-0.725, 5.593, 5.593], [-5.743, 5.593, 5.593], [-0.785, 3.425, 5.503], [-5.803, 3.425, 5.503], [-0.786, 0.302, 5.501], [-5.804, 0.302, 5.501], [-1.678, 1.864, 6.836], [-6.696, 1.864, 6.836], [-1.697, 4.088, 6.856], [-6.715, 4.088, 6.856], [-1.697, 7.097, 6.856], [-6.715, 7.097, 6.856], [-3.342, 5.592, 6.836], [-8.36, 5.592, 6.836], [-3.322, 3.369, 6.855], [-8.341, 3.369, 6.855], [-3.322, 0.36, 6.855], [-8.341, 0.36, 6.855], [-0.836, 5.593, 8.323], [-5.854, 5.593, 8.323], [-4.182, 1.864, 8.323], [-9.2, 1.864, 8.323], [-0.836, 3.37, 8.323], [-5.854, 3.37, 8.323], [-4.182, 4.087, 8.323], [-9.2, 4.087, 8.323], [-4.182, 7.098, 8.323], [-9.2, 7.098, 8.323], [-0.836, 0.358, 8.323], [-5.854, 0.358, 8.323], [-3.338, 5.59, 9.744], [-8.364, 5.593, 9.765], [-1.669, 1.855, 9.751], [-6.7, 1.868, 9.749], [-3.336, 3.377, 9.744], [-8.377, 3.368, 9.784], [-1.666, 4.075, 9.774], [-6.694, 4.096, 9.751], [-1.661, 7.091, 9.768], [-6.696, 7.111, 9.782], [-3.338, 0.349, 9.744], [-8.376, 0.361, 9.78], [-0.82, 5.56, 11.211], [-5.854, 5.626, 11.23], [-4.17, 1.868, 11.149], [-9.207, 1.858, 11.272], [-0.85, 3.363, 11.266], [-5.843, 3.403, 11.181], [-4.183, 4.085, 11.188], [-9.221, 4.062, 11.243], [-4.194, 7.114, 11.2], [-9.181, 7.108, 11.266], [-0.815, 0.309, 11.214], [-5.861, 0.381, 11.259], [-1.73, 1.765, 12.554], [-6.735, 1.951, 12.539], [-1.703, 4.053, 12.752], [-6.715, 4.124, 12.548], [-1.673, 7.018, 12.69], [-6.609, 7.164, 12.827], [-3.377, 5.559, 12.58], [-8.321, 5.581, 12.569], [-3.356, 3.335, 12.608], [-8.404, 3.395, 12.751], [-3.325, 0.34, 12.549], [-8.337, 0.399, 12.769], [-5.918, 8.641, 14.76], [-5.172, 6.045, 14.561], [-4.159, 10.787, 14.648], [-8.794, 9.385, 14.403], [-7.821, 6.796, 14.772], [-6.891, 11.446, 14.632], [-11.449, 10.246, 14.795], [-10.618, 7.426, 14.617], [-9.693, 12.158, 14.668], [-13.34, 8.1, 14.67], [-12.244, 5.261, 14.776], [-7.207, 9.861, 16.762], [-6.244, 7.122, 16.851], [-5.377, 11.931, 16.75], [-9.869, 10.528, 16.817], [-9.042, 7.897, 16.804], [-8.115, 5.107, 16.794], [-12.715, 11.241, 16.825], [-11.735, 8.495, 16.79], [-10.8, 5.847, 16.829], [-4.427, 9.197, 16.81], [-13.608, 6.481, 16.77], [-5.983, 8.747, 18.943], [-5.07, 6.035, 18.943], [-4.158, 10.781, 18.943], [-8.72, 9.425, 18.943], [-7.808, 6.713, 18.943], [-6.895, 11.459, 18.943], [-11.457, 10.103, 18.943], [-10.545, 7.391, 18.943], [-9.632, 12.136, 18.943], [-13.282, 8.069, 18.943], [-12.37, 5.357, 18.943], [-7.2, 9.877, 21.099], [-6.287, 7.165, 21.099], [-5.375, 11.91, 21.099], [-9.937, 10.555, 21.099], [-9.024, 7.843, 21.099], [-8.112, 5.132, 21.099], [-12.674, 11.233, 21.099], [-11.761, 8.521, 21.099], [-10.849, 5.809, 21.099], [-4.462, 9.199, 21.099], [-13.586, 6.487, 21.099]]}, "structure_relaxed_by_DFT": {"cell_angstrom": [[0.0, 7.457, 0.0], [-10.036, 0.0, 0.0], [0.0, 0.0, 26.599]], "elements": ["Re", "Re", "B", "B", "B", "B", "Re", "Re", "B", "B", "B", "B", "Re", "Re", "B", "B", "B", "B", "Re", "Re", "B", "B", "B", "B", "Re", "Re", "Re", "Re", "B", "B", "B", "B", "B", "B", "B", "B", "Re", "Re", "Re", "Re", "B", "B", "B", "B", "B", "B", "B", "B", "Re", "Re", "Re", "Re", "B", "B", "B", "B", "B", "B", "B", "B", "Re", "Re", "B", "B", "B", "B", "Re", "Re", "B", "B", "B", "B", "Os", "Os", "Os", "Os", "Os", "Os", "Os", "Os", "Os", "Os", "Os", "Os", "Os", "Os", "Os", "Os", "Os", "Os", "Os", "Os", "Os", "Os", "Os", "Os", "Os", "Os", "Os", "Os", "Os", "Os", "Os", "Os", "Os", "Os", "Os", "Os", "Os", "Os", "Os", "Os", "Os", "Os", "Os", "Os"], "positions_angstrom": [[-4.295, 1.864, 5.593], [-9.313, 1.864, 5.593], [-4.233, 4.031, 5.5], [-9.252, 4.031, 5.5], [-4.234, 7.153, 5.502], [-9.252, 7.153, 5.502], [-0.725, 5.593, 5.593], [-5.743, 5.593, 5.593], [-0.785, 3.425, 5.503], [-5.803, 3.425, 5.503], [-0.786, 0.302, 5.501], [-5.804, 0.302, 5.501], [-1.678, 1.864, 6.836], [-6.696, 1.864, 6.836], [-1.697, 4.088, 6.856], [-6.715, 4.088, 6.856], [-1.697, 7.097, 6.856], [-6.715, 7.097, 6.856], [-3.342, 5.592, 6.836], [-8.36, 5.592, 6.836], [-3.322, 3.369, 6.855], [-8.341, 3.369, 6.855], [-3.322, 0.36, 6.855], [-8.341, 0.36, 6.855], [-0.836, 5.593, 8.323], [-5.854, 5.593, 8.323], [-4.182, 1.864, 8.323], [-9.2, 1.864, 8.323], [-0.836, 3.37, 8.323], [-5.854, 3.37, 8.323], [-4.182, 4.087, 8.323], [-9.2, 4.087, 8.323], [-4.182, 7.098, 8.323], [-9.2, 7.098, 8.323], [-0.836, 0.358, 8.323], [-5.854, 0.358, 8.323], [-3.34, 5.593, 9.75], [-8.365, 5.594, 9.767], [-1.669, 1.858, 9.744], [-6.706, 1.869, 9.744], [-3.335, 3.374, 9.746], [-8.378, 3.371, 9.784], [-1.667, 4.079, 9.776], [-6.704, 4.095, 9.748], [-1.666, 7.089, 9.767], [-6.698, 7.111, 9.778], [-3.336, 0.354, 9.75], [-8.374, 0.358, 9.78], [-0.814, 5.567, 11.21], [-5.853, 5.622, 11.226], [-4.194, 1.874, 11.166], [-9.221, 1.858, 11.271], [-0.854, 3.352, 11.256], [-5.847, 3.394, 11.174], [-4.199, 4.096, 11.179], [-9.227, 4.067, 11.239], [-4.203, 7.106, 11.19], [-9.189, 7.101, 11.256], [-0.822, 0.32, 11.206], [-5.862, 0.388, 11.24], [-1.722, 1.774, 12.549], [-6.716, 1.952, 12.55], [-1.69, 4.051, 12.74], [-6.76, 4.116, 12.5], [-1.673, 7.029, 12.7], [-6.593, 7.155, 12.791], [-3.383, 5.562, 12.6], [-8.35, 5.596, 12.585], [-3.349, 3.345, 12.588], [-8.414, 3.395, 12.741], [-3.308, 0.33, 12.527], [-8.341, 0.411, 12.745], [-5.853, 8.631, 14.715], [-5.141, 6.026, 14.576], [-4.129, 10.785, 14.634], [-8.79, 9.391, 14.41], [-7.781, 6.79, 14.722], [-6.827, 11.425, 14.616], [-11.408, 10.23, 14.778], [-10.573, 7.4, 14.586], [-9.661, 12.14, 14.676], [-13.296, 8.073, 14.665], [-12.203, 5.253, 14.752], [-7.151, 9.845, 16.739], [-6.22, 7.143, 16.822], [-5.352, 11.914, 16.74], [-9.835, 10.525, 16.788], [-9.0, 7.878, 16.774], [-8.07, 5.112, 16.769], [-12.663, 11.238, 16.805], [-11.707, 8.492, 16.769], [-10.761, 5.835, 16.792], [-4.39, 9.19, 16.787], [-13.555, 6.467, 16.755], [-5.945, 8.745, 18.876], [-5.033, 6.034, 18.876], [-4.12, 10.779, 18.876], [-8.682, 9.423, 18.876], [-7.77, 6.712, 18.876], [-6.857, 11.457, 18.876], [-11.419, 10.101, 18.876], [-10.507, 7.39, 18.876], [-9.595, 12.135, 18.876], [-13.244, 8.068, 18.876], [-12.332, 5.356, 18.876], [-7.162, 9.875, 21.031], [-6.249, 7.164, 21.031], [-5.337, 11.909, 21.031], [-9.899, 10.553, 21.031], [-8.986, 7.842, 21.031], [-8.074, 5.13, 21.031], [-12.636, 11.231, 21.031], [-11.724, 8.52, 21.031], [-10.811, 5.808, 21.031], [-4.424, 9.197, 21.031], [-13.548, 6.486, 21.031]]}, "notes_on_the_results": {"warnings": ["The ceramic's highest atom, from which the height is taken, is one B that stands 0.21 Å higher than the top of the bare face. It needn't have risen alone."]}, "run_times": ["search of a film's placings with PET-MAD (116 atoms): 108 s on 16 vCPUs (AMD EPYC).", "r²SCAN+rVV10 relaxation of a slab, 5 runs (44 to 116 atoms): 32 to 340 s each on 16 vCPUs (AMD EPYC)."]}